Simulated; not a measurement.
{"formula": "Al2TeSe2", "space_group": "I4_1md", "property": "surface energy and band edges", "of": {"face": "(1 0 0)", "termination": "Al, with half a plane of Se at 0.21 Å and Al2Te2Se2 at 2.03 Å beneath it as cut"}, "method": {"name": "r²SCAN+rVV10 on a slab", "program": "dft"}, "notes": ["The cut isn't flat, but goes round some atoms.", "The cut breaks 5.2 Al–Se (2.44 Å) bonds per nm², for the two new faces together.", "The slab is bare and stoichiometric. A learned potential (PET-OMat) chose its cut and starting positions, from which r²SCAN+rVV10 relaxed it, with its middle held.", "The values leave out spin–orbit coupling.", "The remaining notes are on the crystal's structure and ground state.", "The gap in r²SCAN+rVV10 is typically 20 to 30% too narrow, by our tests.", "With spin–orbit coupling a gap in r²SCAN+rVV10 is usually too narrow, so it needn't be nearer the real one than the gap without."], "caution": "Some of these results are doubtful; see the notes after them.", "values": {"surface_energy_J_per_m2": null, "ionisation_energy_eV": null, "electron_affinity_eV": null}, "structure": {"cell": {"a": 7.27, "c": 10.669}, "sites": [["Al", "8b", 0, 0.2213, 0], ["Te", "4a", 0, 0, 0.6017], ["Se", "8b", 0, 0.25, 0.2249]], "relaxed_in": "r²SCAN+rVV10", "starting_structure": "a calculated one, made by putting other elements into a structure from the Materials Project or the Crystallography Open Database and relaxing it with the learned potential PET-OMat", "slab": {"atoms": 50, "thickness_A": 18.2, "surface_cell": {"a": 7.27, "b": 10.67, "gamma": 90.0}}}, "ground_state": {"method": "r²SCAN+rVV10", "program": "dft", "energy_above_hull_meV_per_atom": 0, "magnetic_order": "none"}, "notes_on_the_results": {"notes": ["More than 3.5 Å below the face, neighbouring atoms move 0.5 Å against each other as the slab relaxes, so it may no longer be a piece of this crystal. So its figures are unreliable, and none is given as a value."], "on_the_method": {"known_error": "None applies, since it gives no value."}}, "run_times": {"this_property": ["The learned potential PET-OMat, first guess at the structure, which DFT may not use (10 atoms): 13 s on 4 vCPUs (AMD EPYC).", "The learned potential PET-OMat, screening and relaxations of candidate slabs, 3 runs (at most 128 atoms): from 88 s (1 face) to 6.8 min (12 faces) on 16 vCPUs (AMD EPYC), summing to 11 min.", "r²SCAN+rVV10 relaxation in a fixed cell, 2 runs (9 k-points, cell with vacuum): 5 s (30 atoms, 7 steps) and 5 s (40 atoms, 6 steps) on one H100 GPU.", "r²SCAN+rVV10 relaxation in a fixed cell, 8 runs (cell with vacuum): from 20 s (30 atoms, 9 k-points, 8 steps) to 10 min (80 atoms, 15 k-points, 12 steps) on 16 vCPUs, summing to 19 min.", "r²SCAN+rVV10 single point, 6 runs: from 11 s (10 atoms, 36 k-points) to 53 s (30 atoms, 9 k-points, cell with vacuum) on 4 vCPUs (Intel Xeon), summing to 2.5 min.", "r²SCAN+rVV10 single point, 16 runs: from 9 s (30 atoms, 6 k-points, cell with vacuum) to 6.5 min (80 atoms, 40 k-points, cell with vacuum) on 16 vCPUs, summing to 26 min.", "r²SCAN+rVV10 single point (20 atoms, 440 k-points): 7 s on one H100 GPU.", "r²SCAN+rVV10 single point with band energies, 4 runs (cell with vacuum): from 29 s (40 atoms, 9 k-points, bands at 20 k-points) to 3.6 min (80 atoms, 40 k-points, bands at 17 k-points) on 16 vCPUs (AMD EPYC), summing to 5.7 min.", "r²SCAN+rVV10 single point with band energies, 2 runs (10 atoms, bands at 1 k-point): 5 s (75 k-points) and 5 s (3×3×3 k-mesh) on 4 vCPUs (AMD EPYC 9R45).", "HSE06 single point with band energies (10 atoms, 75 k-points, bands at 2 k-points): 18 s on 16 vCPUs (AMD EPYC).", "HSE06 single point, 3 runs (cell with vacuum): from 27 s (30 atoms, 4 k-points) to 9.1 min (60 atoms, 6 k-points) on 16 vCPUs, summing to 11 min.", "Together these used 19 vCPU-hours and 17 s of an H100.", "These runs were for 5 cuts of its faces together."]}}